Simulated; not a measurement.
{"film": "amorphous InGaZnO₄", "defect": "one H in an oxygen vacancy", "method": "Plane-wave PAW DFT in VASP 6.6.1, with the potentials In_d, Ga_d_GW, Zn, O and H, at 450 eV, in a periodic amorphous cell of about 72 metal atoms, made self-consistent at the one k-point (¼, ¼, ¼). Each run begins with a rough one in PBEsol, which in a charged cell gives a BRMIX warning, as it starts from neutral atoms. Every run is a single point at a structure that r²SCAN relaxed in our DFT code, in a cell that a learned potential had quenched. A defect's structure is a minimum from a search about one site. It needn't be the lowest there, nor its charge the stable one. The cell has one defect for about 100 O, and a uniform background cancels any charge. Its O are matched to the perfect film's by the least movement, which also names any vacant site, and a distance from the defect is from the nearest of that site and its H. r²SCAN and LAK are meta-GGAs, and HSE06 is a screened hybrid. A shift is a core electron's binding energy, as XPS sees it, less its element's mean in the perfect cell. An initial-state shift has no hole, and is that of the depth of r²SCAN's 1s level, for the metals too. A shift with the hole comes from the cost in total energy of taking an electron from one atom's O 1s, In 3d, Ga 2p or Zn 2p shell and out of the cell, while the valence electrons relax, without spin, and the atoms and the other core electrons are held. That cost less the 1s level's depth is set against its mean over eight O, or two atoms of that metal, drawn at random from the perfect cell, and the difference is added to the initial-state shift. A defect's cell is aligned with the perfect one on the levels of the half of the atoms that lie furthest from the defect. The atoms described are any hydroxyl's O, the nearest metal to any H on metal and, where electrons are trapped, the nearby metal or pair of metals whose spheres gain most s electrons in r²SCAN. Beside an H, those must also match the metals that hold the electrons in our DFT code. If that leaves no O or no metal, the most changed one is added, which is that within 4 Å whose 1s level the defect moves most, up or down. In, Ga and Zn count as bonded to O within 2.65, 2.35 and 2.5 Å, and to H within 2.45, 2.2 and 2.25, and H to O within 1.3.", "film's_making": "The film is modelled by 8 cubic, periodic and stoichiometric cells of 168 atoms, with no surface and no hydrogen of their own. A learned potential cooled each from a melt, at 10 K/ps from 1,900 to 700 K, at no pressure. r²SCAN relaxed the cells to zero pressure, though a cube keeps a shear stress of about 1 GPa, and aged them: it put a vacancy (neutral, and +2) or a proton at each O, or a hydride beside each metal atom, relaxed, undid that and relaxed again, and kept any form that was over 0.04 eV lower with no O–O or metal–metal bond. A wider search can still find lower ones. A sputtered or ALD film isn't made so, and its structure may differ.", "known_errors": "An initial-state shift can have the wrong sign beside a defect: in our first 450 or so defects, r²SCAN's hole added 0.4 to 1.0 eV at a hydroxyl, and took 0.3 to 1.0 eV from a metal with trapped electrons, 0.2 ± 0.1 from a hydride's metal and 0.1 ± 0.2 from an O beside a vacancy. Beside a charged defect that was alone, with no free carriers, the shifts would be roughly 0.2 eV higher for each positive charge and lower for each negative one, which can be 100% of them, and that isn't added. The few drawn atoms leave the zero of the shifts with a hole unsure by about 0.04 eV, or 8% of a shift of 0.5 eV. In five defects' cells, a cutoff of 600 eV or four k-points moved r²SCAN's shifts by at most 0.01 eV, or 2% of their mean size. Between gases, such shifts were within about 5% of those of PySCF with all electrons, though each metal had only two or three gases. No larger cell was tried, and no second code has repeated a film.", "lab_check": "Against hydroxyls' measured O 1s shifts in eight crystalline hydroxides and oxyhydroxides, r²SCAN's were 14% (0.16 eV) off on average, mostly too small, which passes our bar of 25%. LAK's and HSE06's were 12% off. In amorphous InGaZnO₄, ZnGa₂O₄ and ZnAl₂O₄, seven separations of O 1s from a metal's line, less the same in that metal's own oxide, were 92% (0.23 eV) off in r²SCAN, which misses that bar, though the sources themselves scatter by 0.1 to 0.3 eV. The shifts of metal–metal bonds in GaSe and InSe had the right sign and were 33% too small, but are too few for a test. No shift at a vacancy or a hydride was checked.", "series": "XPS shifts: single H atoms in oxygen vacancies in amorphous InGaZnO₄", "cell": {"name": "cell 7, site 105", "atoms_with_no_defect": "In24 Ga24 Zn24 O96", "side_Å": 12.85, "film's_density_g/cm³": 5.84}, "charge": "−1", "hydrogen_is": "H on metal", "metals_about_the_vacant_site_in_the_perfect_film": "In2Zn", "atoms_within_4_Å_of_the_defect_or_described_below,_by_their_numbers_in_this_cell,_xyz_in_Å": "the vacant site: -0.37 0.50 -0.58; H 167: 0.00 0.00 0.00; O 120: -0.56 2.13 -1.26; In 20: -1.24 -1.27 0.19; In 5: 0.49 1.79 0.67; Zn 48: -2.33 1.51 -1.50; O 149: -2.25 -0.66 -1.57; O 163: 1.70 0.28 1.75; O 101: 0.37 -1.72 -2.10; O 119: 0.11 -2.52 1.21; Ga 29: 0.41 1.90 -2.88; Ga 28: -1.06 -0.96 -2.95; Zn 52: 2.14 -0.93 -1.77; Zn 53: 1.03 -1.36 2.53; O 162: 1.82 2.77 -0.79; O 132: 1.94 0.89 -2.73; O 78: -2.61 -0.54 1.75; O 84: -0.76 0.69 -3.74; O 98: 2.60 -2.31 -0.37; O 73: 3.48 0.24 -0.59; In 7: -1.97 2.66 1.87; O 109: -3.99 1.09 -0.75; Zn 57: -0.20 4.15 -1.24; In 18: 3.58 -0.99 1.08; O 128: -0.40 -0.92 3.75; O 124: -2.72 2.47 -3.11; O 129: -2.35 -3.18 0.52", "about_this_form": ["A wider search in r²SCAN has since found a lower form at this site and charge.", "Its H is bonded as at charge +1, and metals nearby trap the two further electrons. Except in Ga-rich films with no In, such forms nearly always lie over their site's form at +1 in HSE06, even with the Fermi level at the conduction edge."], "atoms": [{"line": "O 1s of atom 109", "is": "the most changed O within 4 Å", "neighbours_(and_how_many_O_each_metal_has)": "Ga at 1.83 Å (4 O), Zn at 1.87 Å (4 O), Zn at 2.05 Å (5 O), Zn at 2.24 Å (5 O)", "from_the_defect_Å": 3.67, "in_the_perfect_film": "Ga at 1.83 Å (4 O), Zn at 1.94 Å (5 O), Zn at 2.05 Å (6 O), In at 2.61 Å (6 O)", "moved_from_there_Å": 0.8, "initial-state_shift_in_r²SCAN_eV": -0.18, "of_which_the_change_from_the_perfect_film_eV": 0.32, "shift_with_the_hole_eV": {"r²SCAN": -0.2, "LAK": -0.24, "HSE06": -0.23}}, {"line": "In 3d of atom 20", "is": "the nearest metal to an H on metal", "neighbours": "O at 2.11, 2.12, 2.20 and 2.24 Å; H at 1.78 Å; nearest metal Zn at 3.01 Å", "from_the_defect_Å": 1.78, "in_the_perfect_film": "O at 2.06, 2.10, 2.15, 2.20 and 2.26 Å; nearest metal Zn at 3.02 Å", "moved_from_there_Å": 0.12, "initial-state_shift_in_r²SCAN_eV": 0.36, "of_which_the_change_from_the_perfect_film_eV": 0.4, "shift_with_the_hole_eV": {"r²SCAN": 0.16, "LAK": 0.2, "HSE06": 0.13}}, {"line": "In 3d of atom 7", "is": "a metal with a share of the trapped electrons", "neighbours": "O at 2.06, 2.15 and 2.16 Å; nearest metal In at 2.87 Å", "from_the_defect_Å": 3.64, "in_the_perfect_film": "O at 2.10, 2.10, 2.13, 2.17, 2.35 and 2.61 Å; nearest metal Ga at 3.05 Å", "moved_from_there_Å": 0.72, "s_electrons_gained_in_r²SCAN": 0.2, "initial-state_shift_in_r²SCAN_eV": -0.02, "of_which_the_change_from_the_perfect_film_eV": 0.2, "shift_with_the_hole_eV": {"r²SCAN": -0.52, "LAK": -0.53, "HSE06": -0.56}}, {"line": "In 3d of atom 5", "is": "a metal with a share of the trapped electrons", "neighbours": "O at 2.21, 2.22, 2.22 and 2.25 Å; H at 1.97 Å; nearest metal In at 2.87 Å", "from_the_defect_Å": 1.97, "in_the_perfect_film": "O at 2.06, 2.12, 2.14, 2.14 and 2.17 Å; nearest metal Zn at 3.09 Å", "moved_from_there_Å": 0.15, "s_electrons_gained_in_r²SCAN": 0.05, "initial-state_shift_in_r²SCAN_eV": 0.34, "of_which_the_change_from_the_perfect_film_eV": 0.62, "shift_with_the_hole_eV": {"r²SCAN": -0.24, "LAK": -0.25, "HSE06": -0.29}}], "other_atoms_within_4_Å": {"columns": "the atom (and its neighbours), its distance from the defect in Å, its initial-state shift in r²SCAN, and the change in that from the perfect film, in eV", "rows": ["O 120 (InGaZn2, was In2Zn2) 1.78 -0.15 0.14", "Zn 48 (4 O, was 5 O) 2.38 0.00 0.50", "O 149 (InGaZn2) 2.42 0.31 0.30", "O 163 (In3Zn) 2.46 -0.22 -0.18", "O 101 (InGaZn) 2.74 0.21 0.16", "O 119 (InGaZn2) 2.80 -0.03 0.02", "Ga 29 (4 O) 2.81 0.19 -0.38", "Ga 28 (4 O) 2.87 0.00 0.07", "Zn 52 (5 O) 2.93 -0.26 -0.02", "Zn 53 (4 O) 3.05 0.10 0.07", "O 162 (In2GaZn) 3.17 -0.41 -0.12", "O 132 (InGa2Zn) 3.18 0.00 -0.26", "O 78 (InGaZn2) 3.19 0.22 0.24", "O 84 (Ga3Zn) 3.19 0.49 -0.12", "O 98 (InGaZn2) 3.49 -0.82 -0.04", "O 73 (In2GaZn) 3.54 -0.36 -0.03", "Zn 57 (5 O) 3.72 0.32 0.28", "In 18 (7 O) 3.87 0.04 0.02", "O 128 (Ga2Zn) 3.88 0.12 0.02", "O 124 (InGaZn) 3.98 -0.86 0.03", "O 129 (InGaZn2) 3.99 0.45 0.19"]}, "initial-state_shifts_in_r²SCAN_of_the_cell's_95_O": {"mean_change_from_the_perfect_film_of_the_15_within_4_Å_eV": 0.04, "greatest_eV": {"here": 0.8, "at_the_same_sites_in_the_perfect_film": 0.81}, "number_over_+0.8_eV": {"here": 1, "at_the_same_sites_in_the_perfect_film": 1}}, "rough_addition_to_the_shifts_beside_the_defect_if_it_were_alone,_with_no_background_or_free_carriers,_as_a_point_charge_in_the_film's_calculated_static_permittivity_eV": -0.2, "mean_seconds_for_one_hole_on_16_vCPUs,_with_the_last_two_starting_from_r²SCAN's_orbitals": {"the start in PBEsol": 192, "r²SCAN": 320, "LAK": 375, "HSE06": 1988}, "run_times": ["r²SCAN ground state, with core levels and field gradients, in VASP, 2 runs (168 atoms): 541 to 1,227 s each on 16 vCPUs (AMD EPYC, Intel Xeon).", "single points with a core hole in r²SCAN, then LAK, then HSE06, in VASP, 4 runs (168 atoms): 2,712 to 3,089 s each on 16 vCPUs (AMD EPYC).", "LAK ground state, with core levels and field gradients, in VASP (168 atoms): 712 s on 16 vCPUs (AMD EPYC).", "HSE06 ground state, with core levels and field gradients, in VASP (168 atoms): 3,293 s on 16 vCPUs (AMD EPYC)."]}